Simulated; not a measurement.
{"formula": "TiNbRu", "space_group": "Cmcm", "property": "optical response and colour of a metal", "method": {"name": "r²SCAN", "program": "dft", "known_error": "In our tests on 21 metals, its reflectance near 633 nm missed the measured one by 4 percentage points in the median, but by 19 to 28 in copper, TiN and AuAl₂, and in an earlier test by 38 in VN."}, "notes": ["The spectrum is that of independent particles, without local fields or spin–orbit coupling. The free electrons' damping isn't calculated, but taken as 0.1 eV. The transitions between bands are smeared by 0.1 eV, and their lifetimes, which would smooth peaks and dips, are left out.", "A reflectance is a flat surface's at normal incidence, and the colour is that of its mirror reflection in daylight. They and ε are means over polarisations. The film is free-standing and has that mean ε, and the sunlight is AM1.5G. The sphere is far smaller than the wavelength, and a value for a range is a mean over photon energy.", "The lowest plasmon is taken as the first energy at which ε₁ rises through zero with an ε₂ under 2, or under 5 if that zero is sharp. The strongest peak of energy loss can lie far higher. Over 8 eV ε₁ often grazes zero, so the plasmon can be many eV wide, and another zero could have counted. Its energy hasn't been tested against measurement."], "structure": {"cell": {"a": 3.139, "b": 13.642, "c": 4.397}, "sites": [["Ti", "4c", 0, 0.077, 0.25], ["Nb", "4c", 0, 0.7552, 0.25], ["Ru", "4c", 0, 0.4195, 0.25]], "relaxed_in": "r²SCAN", "starting_structure": "a calculated one from the Alexandria database"}, "values": {"unscreened_plasma_energy_of_free_electrons_eV": 4.95, "least_unscreened_plasma_energy_over_polarisations_eV": 3.6, "polarisation_of_plasmon_and_onset": "along c", "lowest_plasmon_eV": 12.81, "interband_onset_eV": null, "reflectance_percent": {"450 nm": 61, "550 nm": 62, "633 nm": 61, "650 nm": 60}, "permittivity_at_633_nm": {"ε1": 10, "ε2": 38}, "interband_ε2": {"0.5 eV": 33, "0.75 eV": 36, "1 eV": 32, "1.25 eV": 36, "1.5 eV": 36, "2 eV": 38, "3 eV": 27, "5 eV": 14}, "colour_CIELAB": {"L*": 83, "a*": -1, "b*": 1, "C*": 1}, "sunlight_absorbed_by_an_opaque_piece_percent": 39, "daylight_through_a_10_nm_film_percent": 11, "width_of_hyperbolic_range_eV": 0.0, "absorption_of_a_small_sphere_in_water_um2_per_um3": {"400 to 700 nm": 7.9, "700 to 1350 nm": 3.2}, "mean_interband_ε2_from_800_to_2500_nm": 35}, "ground_state": {"method": "r²SCAN", "program": "dft", "energy_above_hull_meV_per_atom": 34, "magnetic_order": "none"}, "notes_on_the_results": {"notes": ["The free electrons' plasma energy is 4.95 eV (5.4 along a, 3.6 along b and 5.6 along c). The plasmon is given for light polarised along c, where the crystal conducts best. That polarisation's ε₁ first rises through zero at 0.90 eV, but with an ε₂ of 34 that is too damped to count as a plasmon. The lowest zero that is sharp, or has little loss, is the plasmon at 12.81 eV.", "Up to 8 eV, the mean ε₂ of the transitions between bands has a local peak of 38 at 2.0 eV. For light polarised along c, the ε₂ of the transitions between bands is already over 1 at 0.3 eV, the lowest energy that is looked at, so no onset is given. A clear window, in which it stays under 1 just above the plasmon, is looked for only where the plasmon lies under 5 eV.", "At 633 nm, depending on the polarisation, it reflects 62% along a, 58% along b and 62% along c, a contrast of 4 points.", "The absorption of a small sphere of it in water has no strong, clear peak between 0.5 and 5 eV, but rises to 34 μm² per μm³ by 5 eV. The sphere's plasmon needs ε₁ near −3.5 and a small ε₂.", "From 2.21 eV to 2.68 eV, ε₁ is negative for one polarisation and positive for another, and that is the widest of several such stretches. But to count as hyperbolic it has to be larger in size than ε₂ in both, and no such range is 0.05 eV wide. Within that stretch it comes nearest at 2.60 eV, where ε is −1.9 + 34i along a, −0.20 + 32i along b and 1.6 + 29i along c."]}, "run_times": {"this_property": ["r²SCAN single point with independent-particle optics (6 atoms, 750 k-points, 101 bands, k·p interpolation between the k-points): 2.0 min on 4 vCPUs (AMD EPYC)."]}}